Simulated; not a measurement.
{"formula": "YbPO4", "space_group": "I4_1/amd", "property": "a calculation that gave no result", "of": "the electronic and static permittivities, Born charges and optical vibrations at Γ", "method": {"name": "the dielectric response, starting from the crystal as relaxed in HSE06+D3", "program": "our DFT code", "in_general": "Perturbation theory gives the electronic permittivity and, except in most magnets, the Born charges. Where it can't take the ground state's functional, another stands in. Harmonic vibrations give the ions' part. Against measurements, r²SCAN's electronic permittivity was typically 5% off (HSE06's 2%), at worst 31% high or 66% low, and the top frequency 3%. Across 120 crystals, r²SCAN's static permittivity was typically 4% off below 20, and 21% above. Our DFT code gives the electrons' response and force constants. A repeat uses VASP. Our own scripts take slopes where runs give only forces or Berry phases, impose symmetry and sum rules, find the modes, and apply Gonze and Lee's formulas."}, "notes": ["Its times may leave out other runs that it had begun."], "structure": {"origin_choice": 2, "cell": {"a": 6.79, "c": 5.942}, "sites": [["Yb", "4a", 0, 0.75, 0.125], ["P", "4b", 0, 0.25, 0.375], ["O", "16h", 0, 0.0738, 0.2136]], "relaxed_in": "HSE06+D3", "starting_structure": "a measured one from the Crystallography Open Database"}, "notes_on_the_results": {"notes": ["The electrons, or their response, did not reach self-consistency."]}, "run_times": {"this_calculation": ["Our DFT code, HSE06+D3 DFPT Γ-point phonons with their ground state, stopped by an error, 2 runs (12 atoms, 3×3×3 k-mesh, spin-polarised): 6.8 to 13 min each on 16 vCPUs (AMD EPYC)."]}}